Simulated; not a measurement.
{"formula": "Gd2BiO2", "space_group": "I4/mmm", "property": "Bader charges", "method": {"name": "r²SCAN, with Bader's analysis of the density", "program": "our DFT code", "known_error": "In our tests on over 100 crystals, our DFT code's and VASP's mean charges of an element differed by 0.01 e in the median, and by about 0.3 e at most, in perchlorates, where our DFT code's match a calculation with all the electrons."}, "notes": ["A Bader charge is not an oxidation state: in a salt it's usually smaller, and in an alloy it also counts how the atoms share the space.", "Our own script averages the atoms' charges, and gives any maximum of the density on a bond between two like atoms of a non-metal or metalloid to those atoms.", "Electrons between the atoms, as in an electride, count as an atom's unless the density has a maximum there.", "The values leave out spin–orbit coupling.", "The remaining notes are on the crystal's structure and ground state.", "Without a U, r²SCAN can turn an insulating oxide or halide with moments into a metal.", "r²SCAN can choose the wrong magnetic order in a metal."], "values": {"mean_charges_e": {"Gd": 1.98, "Bi": -1.21, "O": -1.37}, "mean_basin_volumes_Å3": {"Gd": 16.7, "Bi": 44.7, "O": 13.1}}, "structure": {"cell": {"a": 3.909, "c": 13.64}, "sites": [["Gd", "4e", 0, 0, 0.3335], ["Bi", "2a", 0, 0, 0], ["O", "4d", 0, 0.5, 0.25]], "relaxed_in": "r²SCAN", "starting_structure": "a calculated one from the Materials Project"}, "ground_state": {"method": "r²SCAN", "program": "our DFT code", "energy_above_hull_meV_per_atom": 0, "magnetic_order": "antiferromagnetic"}, "run_times": {"this_property": ["Our DFT code, r²SCAN single point with Bader charges (10 atoms, 512 k-points, spin-polarised): 30 s on 16 vCPUs (AMD EPYC)."]}}